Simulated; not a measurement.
{"material": "amorphous SiO₂/largely crystalline HfO₂ with an oxide layer of 75% Zr and 25% Nd", "family": "dipole layers between amorphous silica and largely crystalline hafnia", "design": {"dopant": "Zr", "codopant": "Nd", "share": 25}, "added_cations_1e14_per_cm2": {"Nd": 1.81, "Zr": 5.44}, "method": "Learned potentials made this structure. NEP89 quenched the two films, and PET-MAD relaxed them, and then, with every mass set to 25 u, melted the middle of the stack at 5000 K, held it at 3200 K for 4.5 ps, cooled it to 1400 K in 9 ps and then to 100 K, and relaxed it. r²SCAN in our DFT code at 500 eV (PAW, Γ point, dipole correction) then relaxed it for up to 12 steps, towards 0.12 eV/Å. Atoms tagged 0 stayed where the potentials put them, and those tagged 2 moved as one body. The undoped stacks' and crystalline oxides' values were calculated beforehand in our DFT code, with the same PAW files. A threshold shift is the vacuum step of a blank, which is the same stack with a layer of HfO₂, less this stack's. The learned potential is poor for open 4f shells, so it melted La in place of Nd, and only the DFT relaxation tells the two apart. There Nd is trivalent, with its 4f electrons held in the core, so their levels are left out of the gap.", "check_against_measurements": "This method missed its check: for six elements, differences between mean shifts were 0.32 V off, where 0.25 was allowed and predicting no change gives 0.44. That supports a large change's direction, and not its size. The other quantities are unchecked. No measured shift was compared for Nd. No measured shift was compared for Zr.", "limits": "There is no silicon channel, gate metal or fixed charge, and the layer was put at the interface by hand. The potentials have no explicit long-range electrostatics. PET-MAD's energies favour large dipoles more than r²SCAN's do, so it probably exaggerates differences between layers. The slab's free faces can set its gap. The melt's height is fixed by an assumed volume for each oxide, which the added thickness mostly repeats.", "note": "This is one small glass. Its step scatters from glass to glass by 0.6 to 1.2 V, depending on the layer, so only the mean of many is a prediction. A state's shares are as our DFT code divides it among the atoms, and another division would give other shares.", "caution": "Some of these results are doubtful; see the notes after them.", "zero_of_the_shifts": "The blank only adds HfO₂ to HfO₂, which should shift nothing, yet its vacuum step lies 0.26 ± 0.05 V from that of the stack with no layer, for an unknown cause. So the zero of these shifts is unsure by about that much, and those from the blank were mostly more negative than the measured ones. This layer's mean shift is negative from the blank and positive from the stack with no layer, so the calculation doesn't show which way it moves a threshold.", "threshold_shift_of_all_cells_V": {"mean": -0.208, "standard_error": 0.073, "cells": 128, "mean_from_the_stack_with_no_layer": 0.056}, "r2SCAN": {"vacuum_step_hafnia_less_silica_eV": -1.382, "slab_gap_eV": 3.813, "highest_filled_state_shares": {"Si": 0.0, "O": 0.94, "Hf": 0.05, "Zr": 0.01, "Nd": 0.0}, "lowest_empty_state_shares": {"Si": 0.0, "O": 0.39, "Hf": 0.35, "Zr": 0.22, "Nd": 0.03}, "threshold_shift_V": -0.76, "largest_force_left_eV_per_angstrom": 0.095, "dopants": {"Nd": {"effective_coordination_number": 5.83, "oxygen_bond_angstrom": 2.421, "share_of_its_oxygens_on_Si": 0.25, "share_of_its_oxygens_on_Hf": 0.67}, "Zr": {"effective_coordination_number": 5.05, "oxygen_bond_angstrom": 2.065, "share_of_its_oxygens_on_Si": 0.42, "share_of_its_oxygens_on_Hf": 0.46}}, "Si_O_Si_bridges": 42, "oxygens_on_one_Si": 12, "O_O_bonds": 0}, "structure_from_the_learned_potentials": {"cell_angstrom": [10.5, 10.5, 29.0], "elements": "Si Si O O O Si O Si Si O O Si O O Si O O O O O O Si O O Si Si Si Si O O O Si O O O O Si O Si O O O O O Si O O O Si O O Si O Si O O Si O O O Si O Si O O O O O Si O Si O Hf O Hf O O O O O O O O O Hf Hf Hf Hf O O O O O O O Hf Hf Hf O O O O O Hf Hf O O O O Hf O Hf O O O Hf O Hf Hf O Hf O O Hf O O O O Hf Hf Hf O Hf O O O O O Hf O Hf O O O O O O O O O Zr O O O Zr Nd Nd Zr O O O Zr O Zr Zr O O", "tags": "11010011101110000100101101000010011000100000001101111100010111110011101111111111112121212122211211222122222122221212212212121221212111212111122211111111111111111111111", "positions_angstrom": [[9.415, 5.515, 12.381], [6.716, 8.145, 9.237], [6.332, 1.3, 5.153], [5.705, 7.237, 18.059], [5.314, 8.679, 8.36], [4.929, 1.329, 6.007], [1.528, 2.77, 14.05], [8.258, 3.825, 10.499], [2.041, 1.251, 13.737], [9.841, 3.925, 6.88], [7.08, 2.896, 11.005], [7.984, 0.979, 13.58], [2.786, 5.304, 12.597], [1.359, 10.039, 5.4], [8.41, 9.022, 7.347], [3.289, 8.158, 5.58], [5.456, 6.79, 6.376], [9.125, 4.346, 13.471], [3.045, 9.826, 7.593], [9.927, 9.384, 6.918], [4.595, 6.132, 10.204], [8.284, 3.799, 7.342], [1.735, 3.267, 11.223], [0.542, 5.431, 17.997], [10.483, 0.13, 6.045], [0.233, 7.988, 13.332], [7.74, 1.018, 5.927], [6.879, 6.454, 7.071], [4.402, 2.863, 6.087], [0.426, 1.409, 6.915], [2.816, 0.776, 12.385], [3.821, 6.833, 6.359], [3.861, 0.31, 5.316], [4.826, 2.051, 11.68], [8.201, 5.33, 11.257], [8.003, 7.577, 6.742], [0.567, 2.962, 7.306], [3.082, 6.84, 7.837], [1.823, 4.887, 11.352], [7.867, 2.301, 6.914], [8.279, 9.181, 8.939], [9.19, 0.723, 5.174], [6.716, 6.516, 8.69], [3.444, 5.372, 5.733], [4.472, 10.071, 8.366], [1.948, 3.514, 6.732], [0.548, 0.27, 17.967], [4.192, 0.048, 9.975], [2.856, 9.693, 5.962], [9.515, 6.895, 13.214], [0.603, 0.465, 13.578], [3.512, 5.804, 9.057], [6.582, 8.03, 10.804], [0.516, 2.519, 10.458], [8.104, 3.951, 8.934], [0.556, 2.949, 8.924], [3.469, 4.04, 6.682], [10.246, 9.088, 12.221], [7.447, 10.14, 6.709], [8.853, 0.844, 12.242], [6.048, 2.92, 12.241], [5.085, 10.037, 12.516], [2.979, 6.748, 13.35], [1.72, 7.618, 12.832], [3.98, 4.497, 8.187], [5.157, 0.792, 7.54], [2.162, 5.508, 9.911], [0.503, 0.938, 10.867], [4.239, 0.536, 11.571], [7.414, 4.981, 6.646], [10.333, 0.191, 12.149], [9.627, 3.155, 10.98], [7.373, 6.556, 19.652], [3.682, 2.526, 18.068], [4.45, 6.213, 16.577], [2.112, 8.04, 20.165], [9.302, 2.751, 20.1], [8.269, 5.929, 17.875], [7.588, 2.939, 18.261], [9.537, 8.037, 20.166], [0.309, 5.501, 15.267], [3.104, 7.336, 17.683], [2.287, 9.58, 23.838], [5.699, 7.689, 20.33], [2.285, 2.896, 22.313], [2.274, 4.179, 18.427], [5.784, 8.145, 22.318], [5.614, 3.682, 18.328], [4.035, 6.742, 21.832], [6.477, 4.893, 19.707], [9.286, 9.576, 23.843], [7.534, 9.264, 22.026], [2.284, 1.52, 23.785], [8.934, 1.632, 14.793], [9.305, 5.406, 20.087], [4.037, 0.231, 23.41], [0.551, 9.362, 19.454], [9.27, 4.208, 18.458], [2.285, 6.77, 23.788], [0.535, 9.263, 22.023], [0.538, 6.743, 21.832], [0.47, 7.996, 17.931], [0.535, 4.013, 22.02], [5.785, 2.897, 22.313], [7.536, 0.229, 23.411], [2.283, 4.328, 23.839], [7.533, 6.744, 21.832], [2.226, 5.524, 19.936], [4.034, 1.492, 21.829], [7.536, 5.48, 23.412], [0.538, 1.492, 21.827], [9.285, 2.896, 22.312], [2.3, 2.741, 20.15], [5.786, 4.325, 23.842], [9.524, 0.214, 19.957], [4.035, 5.48, 23.414], [7.536, 1.492, 21.828], [7.721, 1.129, 19.606], [0.536, 5.479, 23.41], [9.286, 6.767, 23.786], [0.514, 1.676, 19.618], [4.036, 4.014, 22.025], [8.012, 8.476, 16.619], [9.285, 8.146, 22.317], [4.263, 10.429, 18.216], [4.038, 9.266, 22.021], [9.285, 1.516, 23.781], [5.603, 7.529, 15.551], [2.286, 8.146, 22.316], [3.766, 1.219, 19.73], [0.536, 0.231, 23.409], [6.806, 9.975, 19.161], [3.895, 6.931, 19.6], [0.533, 3.015, 18.117], [5.785, 9.574, 23.847], [4.219, 5.125, 18.61], [9.286, 4.326, 23.84], [2.027, 0.21, 20.019], [7.629, 2.26, 16.3], [5.67, 2.285, 16.509], [0.432, 6.514, 19.747], [5.786, 1.514, 23.78], [7.536, 4.014, 22.023], [5.782, 6.765, 23.788], [0.363, 8.234, 14.953], [5.693, 2.163, 19.906], [8.125, 0.701, 17.329], [8.972, 3.798, 16.316], [4.402, 7.358, 12.874], [2.678, 4.946, 16.611], [5.884, 8.821, 13.917], [5.757, 4.452, 12.601], [2.998, 6.784, 14.976], [6.776, 2.085, 13.502], [4.172, 0.953, 16.508], [7.785, 6.289, 15.627], [9.814, 9.959, 16.196], [10.408, 3.684, 14.819], [5.972, 4.85, 16.58], [2.774, 0.766, 15.102], [7.577, 10.024, 14.11], [1.384, 6.726, 16.465], [0.33, 5.426, 11.654], [6.303, 9.087, 17.423], [5.857, 6.354, 11.779], [5.44, 10.083, 15.787], [6.919, 7.199, 13.364]]}, "structure_after_r2SCAN": {"cell_angstrom": [10.5, 10.5, 29.0], "elements": "Si Si O O O Si O Si Si O O Si O O Si O O O O O O Si O O Si Si Si Si O O O Si O O O O Si O Si O O O O O Si O O O Si O O Si O Si O O Si O O O Si O Si O O O O O Si O Si O Hf O Hf O O O O O O O O O Hf Hf Hf Hf O O O O O O O Hf Hf Hf O O O O O Hf Hf O O O O Hf O Hf O O O Hf O Hf Hf O Hf O O Hf O O O O Hf Hf Hf O Hf O O O O O Hf O Hf O O O O O O O O O Zr O O O Zr Nd Nd Zr O O O Zr O Zr Zr O O", "tags": "11010011101110000100101101000010011000100000001101111100010111110011101111111111112121212122211211222122222122221212212212121221212111212111122211111111111111111111111", "positions_angstrom": [[9.28, 5.415, 12.271], [6.713, 8.145, 9.234], [6.332, 1.3, 5.153], [5.194, 7.121, 17.832], [5.314, 8.679, 8.36], [4.929, 1.329, 6.007], [1.207, 2.676, 13.958], [8.101, 3.749, 10.485], [1.715, 1.175, 13.553], [9.841, 3.925, 6.88], [6.869, 2.872, 10.96], [7.827, 0.94, 13.47], [2.588, 5.314, 12.484], [1.359, 10.039, 5.4], [8.41, 9.022, 7.347], [3.289, 8.158, 5.58], [5.456, 6.79, 6.376], [9.003, 4.206, 13.309], [3.045, 9.826, 7.593], [9.927, 9.384, 6.918], [4.509, 6.13, 10.184], [8.284, 3.799, 7.342], [1.565, 3.192, 11.229], [0.058, 5.381, 17.753], [10.483, 0.13, 6.045], [-0.025, 7.976, 13.098], [7.74, 1.018, 5.927], [6.879, 6.454, 7.071], [4.402, 2.863, 6.087], [0.426, 1.409, 6.915], [2.582, 0.757, 12.233], [3.821, 6.833, 6.359], [3.861, 0.31, 5.316], [4.608, 2.099, 11.723], [8.017, 5.257, 11.207], [8.003, 7.577, 6.742], [0.567, 2.962, 7.306], [3.082, 6.84, 7.837], [1.657, 4.818, 11.251], [7.867, 2.301, 6.914], [8.279, 9.181, 8.939], [9.19, 0.723, 5.174], [6.716, 6.516, 8.69], [3.444, 5.372, 5.733], [4.472, 10.071, 8.366], [1.948, 3.514, 6.732], [0.03, 0.215, 17.698], [4.136, 0.089, 9.935], [2.856, 9.693, 5.962], [9.321, 6.826, 13.014], [0.307, 0.382, 13.314], [3.448, 5.78, 9.038], [6.53, 8.027, 10.796], [0.368, 2.458, 10.414], [8.104, 3.951, 8.934], [0.556, 2.949, 8.924], [3.469, 4.04, 6.682], [9.93, 9.009, 11.952], [7.447, 10.14, 6.709], [8.552, 0.761, 12.058], [5.872, 2.934, 12.231], [4.909, 10.082, 12.464], [2.738, 6.799, 13.152], [1.481, 7.655, 12.591], [3.98, 4.497, 8.187], [5.157, 0.792, 7.54], [2.08, 5.408, 9.82], [0.27, 0.852, 10.67], [4.059, 0.572, 11.521], [7.414, 4.981, 6.646], [10.035, 0.105, 11.907], [9.458, 3.041, 10.941], [6.86, 6.475, 19.413], [3.186, 2.425, 17.774], [3.992, 6.134, 16.326], [1.614, 7.981, 19.884], [8.826, 2.702, 19.797], [7.783, 5.896, 17.671], [7.106, 2.897, 17.967], [9.04, 7.982, 19.886], [-0.189, 5.52, 15.121], [2.621, 7.251, 17.442], [1.782, 9.528, 23.553], [5.191, 7.652, 20.055], [1.78, 2.844, 22.028], [1.782, 4.133, 18.135], [5.279, 8.093, 22.033], [5.13, 3.594, 18.049], [3.53, 6.69, 21.547], [5.961, 4.814, 19.449], [8.781, 9.524, 23.558], [7.029, 9.212, 21.74], [1.779, 1.468, 23.5], [8.775, 1.566, 14.691], [8.821, 5.334, 19.845], [3.532, 0.179, 23.125], [0.055, 9.309, 19.177], [8.775, 4.169, 18.189], [1.78, 6.718, 23.503], [0.03, 9.211, 21.737], [0.033, 6.691, 21.546], [-0.04, 7.974, 17.628], [0.03, 3.962, 21.735], [5.28, 2.845, 22.028], [7.031, 0.177, 23.126], [1.778, 4.276, 23.554], [7.028, 6.692, 21.547], [1.735, 5.459, 19.668], [3.529, 1.44, 21.544], [7.03, 5.428, 23.126], [0.032, 1.44, 21.542], [8.78, 2.844, 22.027], [1.794, 2.69, 19.844], [5.281, 4.273, 23.557], [9.038, 0.167, 19.691], [3.53, 5.428, 23.128], [7.031, 1.44, 21.543], [7.245, 1.066, 19.3], [0.031, 5.427, 23.125], [8.78, 6.715, 23.5], [0.02, 1.627, 19.294], [3.53, 3.962, 21.74], [7.521, 8.364, 16.416], [8.78, 8.094, 22.032], [3.834, 10.334, 17.981], [3.533, 9.214, 21.736], [8.78, 1.464, 23.496], [5.185, 7.454, 15.366], [1.781, 8.094, 22.03], [3.27, 1.149, 19.458], [0.031, 0.179, 23.124], [6.367, 9.883, 18.931], [3.398, 6.84, 19.334], [0.032, 2.949, 17.736], [5.28, 9.522, 23.562], [3.721, 5.023, 18.332], [8.781, 4.274, 23.555], [1.53, 0.158, 19.727], [7.187, 2.206, 16.005], [5.226, 2.216, 16.245], [-0.069, 6.453, 19.482], [5.281, 1.462, 23.495], [7.031, 3.962, 21.738], [5.277, 6.713, 23.503], [0.059, 8.273, 14.71], [5.2, 2.083, 19.608], [7.639, 0.66, 17.086], [8.422, 3.828, 16.034], [4.196, 7.378, 12.738], [2.185, 4.882, 16.317], [5.63, 8.825, 13.843], [5.641, 4.464, 12.638], [2.615, 6.803, 14.768], [6.622, 2.078, 13.486], [3.747, 0.877, 16.285], [7.311, 6.147, 15.457], [9.269, 9.808, 15.995], [10.136, 3.616, 14.82], [5.504, 4.774, 16.312], [2.389, 0.581, 14.896], [7.385, 10.022, 14.075], [0.933, 6.748, 16.199], [0.155, 5.364, 11.461], [5.813, 8.981, 17.238], [5.763, 6.354, 11.734], [5.072, 10.02, 15.585], [6.721, 7.211, 13.334]]}, "notes_on_the_results": {"known_limit": "Where our DFT code holds a lanthanide's 4f shell in the core, it uses pslibrary's PAW files with an added f projector. That projector was set by agreement with VASP, so a repeat in VASP isn't wholly independent. "}, "run_times": ["melt and quench of 2 cells with the learned potential PET-MAD, 64 runs (167 atoms): 2,151 to 5,577 s each on 4 vCPUs (AMD EPYC, Intel Xeon).", "r²SCAN relaxation in our DFT code, 128 runs (167 atoms): 138 to 775 s each on 16 vCPUs (AMD EPYC, Intel Xeon).", "HSE06 single point in our DFT code, 4 runs (167 atoms): 468 to 963 s each on 16 vCPUs (AMD EPYC, Intel Xeon)."]}